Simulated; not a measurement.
{"formula": "ZnGeN2", "space_group": "Pna2_1", "property": "vacancy", "of": {"defect": "Ge vacancy", "ends_as": "N on Ge's site beside a vacancy of N", "charge": 0}, "method": {"name": "r²SCAN supercell, relaxed in a fixed cell", "program": "our DFT code", "known_error": "In 25 pure metals the vacancy's energy was 0.3 eV from the measured one on average and up to 1.1 eV off, and five vacancies other than O's in compounds with a gap were 0.2 to 1.1 eV too low; no alloy or metallic compound was checked, and of magnetic compounds only two oxides, whose O vacancies were 0.3 and 0.9 eV too high."}, "notes": ["It is in a supercell of 128 atoms that repeats every 12.2 Å.", "In the compound the chemical potential of Ge is at most its element's, and wherever it is lower, the vacancy costs less by as much.", "Only the neutral defect was calculated, though in a crystal with a gap a charged one may cost less.", "The remaining notes are on the crystal's structure and ground state.", "The gap in r²SCAN is typically 20 to 30% too narrow, by our tests."], "caution": "Some of these results are doubtful; see the notes after them.", "values": {"formation_energy_with_its_atom_put_in_its_element_eV": 7.33, "element_as": "Ge (space group Fd-3m)", "change_of_net_moment_muB": 0.0, "is_lower_by_another_search": true}, "structure": {"cell": {"a": 5.447, "b": 6.425, "c": 5.188}, "sites": [["Zn", "4a", 0.0837, 0.1246, 0], ["Ge", "4a", 0.0767, 0.6254, 0.0008], ["N", "4a", 0.0661, 0.61, 0.3595], ["N", "4a", 0.0979, 0.1403, 0.3929]], "relaxed_in": "r²SCAN", "starting_structure": "a measured one from the Crystallography Open Database"}, "ground_state": {"method": "r²SCAN", "program": "our DFT code", "energy_above_hull_meV_per_atom": 0, "magnetic_order": "none"}, "notes_on_the_results": {"notes": ["With no atom moved, it would take 10.48 eV in a run without spin, and perhaps far less with spin.", "Relaxing moves the nearest atoms: 4 N by 0.22 to 1.68 Å inwards. One N atom moves into the empty site and leaves its own, so the defect is an antisite beside a vacancy of N. The distances that shorten by 0.4 Å or more, to under 3.6 Å, are 2 N–N from 3.04 to 1.51 Å, 1 N–N from 3.04 to 1.57 Å, 1 Ge–N from 4.77 to 2.97 Å, 2 N–Zn from 3.60 to 3.05 Å, 2 N–Zn from 4.85 to 3.05 Å, 2 Ge–N from 3.71 to 3.02 Å and 6 more, which may include new bonds.", "The crystal's gap in r²SCAN is 2.30 eV, and the vacancy leaves 2.0 electrons in it, about 0.8 eV above the valence band.", "A learned potential (PET-OMat) gave DFT its first guess. It also pushed the atoms around this vacancy to look for other minima, and the lowest that it reached in that way led DFT to the form that counts. Such a search can miss a still lower one. Six further starting structures for DFT had a new bond or two between the vacancy's anions. Those gave no clearly lower form. Also relaxed: the same site from a starting structure with bonded anions, 0.08 eV higher (its largest move is N's 2.03 Å, its shortest new contact is N–N at 1.35 Å and its highest filled level lies about 0.7 eV above the valence band); the same site from a starting structure with bonded anions, 0.24 eV higher (its largest move is N's 2.03 Å, its shortest new contact is N–N at 1.37 Å and its highest filled level lies about 1.0 eV above the valence band); the same site from the undistorted crystal, 0.88 eV higher (its largest move is N's 0.28 Å); the same site from a starting structure with bonded anions, 1.01 eV higher; the same site from a starting structure with bonded anions, 1.58 eV higher; the same site from a starting structure with bonded anions, 3.83 eV higher.", "Our separate study of its charges, by VASP in the same functional, gave the neutral vacancy 7.00 eV against its element. So a lower form may have been missed here, though that study's supercell and single k-point may account for a few tenths of an eV."]}, "run_times": {"this_property": ["The learned potential PET-OMat, relaxations of a supercell with a vacancy (127 atoms, 1 defect position): 1.7 min on 16 vCPUs (AMD EPYC).", "Our DFT code, r²SCAN relaxation in a fixed cell, 11 runs (4 k-points): from 44 s (128 atoms, 5 steps) to 3.1 min (127 atoms, 24 steps) on 16 vCPUs (AMD EPYC), summing to 19 min.", "Our DFT code, r²SCAN single point, 19 runs (127 atoms): from 36 s (4 k-points) to 2.0 min (16 k-points) on 16 vCPUs (AMD EPYC), summing to 23 min.", "Our DFT code, r²SCAN single point, 2 runs (16 atoms): 8 s (32 k-points) and 15 s (128 k-points) on 4 vCPUs (AMD EPYC).", "Together these used 12 vCPU-hours.", "Its runs, timed or not, include those on the perfect crystal, but not any shared ones behind its element's energy."]}}